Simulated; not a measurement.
{"formula": "K2InCl5·H2O", "space_group": "Pnma", "property": "surface energy and band edges", "of": {"face": "(1 0 0)", "termination": "2 H, with O at 0.28 Å, Cl at 0.68 Å and 2 Cl at 2.04 Å beneath it as cut"}, "method": {"name": "r²SCAN on a slab, with HSE06 for the band edges that are marked so", "program": "dft", "known_error": "In our tests on ten faces, ionisation energies were on average 0.4 eV off in HSE06 and 0.8 in r²SCAN, and up to 1.1 and 1.7 too low (MgO), and seven faces' affinities 0.3 and 0.4 eV off on average, and up to 0.9 and 1.2; the surface energy is untested."}, "notes": ["The band edges are the crystal's own, and leave out the face's states in the gap.", "The cut isn't flat, but goes round some atoms.", "The slab is bare and stoichiometric. A learned potential (PET-OMat) chose its cut and starting positions, from which r²SCAN relaxed it, with its middle held. A reconstruction may have been missed.", "The remaining notes are on the crystal's structure and ground state.", "The gap in r²SCAN is typically 20 to 30% too narrow, by our tests."], "structure": {"cell": {"a": 14.017, "b": 9.55, "c": 7.54}, "sites": [["K", "8d", 0.1522, 0.002, 0.1205], ["In", "4c", 0.3906, 0.25, 0.1911], ["O", "4c", 0.0223, 0.25, 0.4655], ["H", "8d", 0.0424, 0.1677, 0.5333], ["Cl", "4c", 0.2439, 0.25, 0.3782], ["Cl", "4c", 0.2935, 0.25, 0.9108], ["Cl", "4c", 0.4939, 0.25, 0.4662], ["Cl", "8d", 0.1033, 0.4876, 0.6945]], "relaxed_in": "r²SCAN", "starting_structure": "a measured one from the Crystallography Open Database", "slab": {"atoms": 88, "thickness_A": 28.0, "surface_cell": {"a": 7.54, "b": 9.55, "gamma": 90.0}}}, "values": {"surface_energy_J_per_m2": 0.19, "ionisation_energy_eV": 7.24, "electron_affinity_eV": 2.98, "ionisation_energy_hse06_eV": 7.84, "electron_affinity_hse06_eV": 2.76, "gap_at_face_eV": 4.14, "filled_surface_states_above_valence_top_eV": 0.13, "tensile_surface_stress_averaged_over_directions_N_per_m": 0.1, "outer_atoms_move_out_from_slab_middle_A": {"H": -0.14}}, "ground_state": {"method": "r²SCAN", "program": "dft", "energy_above_hull_meV_per_atom": 0, "magnetic_order": "none"}, "notes_on_the_results": {"notes": ["The cut breaks 11.1 K–Cl (3.31 to 3.85 Å) bonds per nm², besides 5.6 H–Cl (2.10 Å) contacts, for the two new faces together.", "Another cut of this face gives 0.27 J/m²."]}, "run_times": {"this_property": ["The learned potential PET-OMat, first guess at the structure, which DFT may not use (44 atoms): 10 s on 4 vCPUs (Intel Xeon).", "The learned potential PET-OMat, screening and relaxations of candidate slabs, 4 runs: from 4.4 min (at most 128 atoms, 1 face) to 16 min (at most 128 atoms, 8 faces) on 16 vCPUs (AMD EPYC), summing to 40 min.", "r²SCAN relaxation in a fixed cell, 7 runs (cell with vacuum): from 26 s (44 atoms, 6 k-points, 8 steps) to 94 s (132 atoms, 3 k-points, 6 steps) on 16 vCPUs, summing to 5.8 min.", "r²SCAN single point, 10 runs: from 12 s (44 atoms, 18 k-points) to 63 s (88 atoms, 3 k-points, cell with vacuum) on 16 vCPUs, summing to 4.0 min.", "r²SCAN single point, 3 runs (44 atoms): from 21 s (15 k-points) to 29 s (4 k-points, cell with vacuum) on 4 vCPUs (AMD EPYC), summing to 78 s.", "r²SCAN single point with band energies, 3 runs (cell with vacuum): from 45 s (88 atoms, 9 k-points, bands at 14 k-points) to 93 s (132 atoms, 3 k-points, bands at 10 k-points) on 16 vCPUs (AMD EPYC), summing to 3.6 min.", "r²SCAN single point with band energies (44 atoms, 8 k-points, bands at 1 k-point): 19 s on 4 vCPUs (AMD EPYC).", "HSE06 single point (44 atoms, 4 k-points): 16 s on 32 vCPUs (Intel Xeon).", "HSE06 single point, 3 runs (cell with vacuum): from 51 s (44 atoms, 4 k-points) to 2.1 min (88 atoms, 2 k-points) on 16 vCPUs, summing to 5.1 min.", "Together these used 16 vCPU-hours.", "These runs were for 4 cuts of its faces together."]}}